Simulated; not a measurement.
{"formula": "Ni2TaAl", "space_group": "Fm-3m", "property": "Raman spectrum", "method": {"name": "harmonic modes at Γ, from force constants by perturbation theory in r²SCAN", "program": "The DFT code, with our own scripts for the modes and their symmetries", "known_error": "In our tests on 8 metals, half of 23 measured Raman lines were met within 2.1%, but three were 13 to 15% off."}, "notes": ["The lines' areas aren't calculated.", "The k-points can move a metal's low modes far: in our tests a denser mesh raised one by half in one metal, and made a large imaginary one real in another.", "The values leave out spin–orbit coupling.", "The remaining notes are on the crystal's structure and ground state.", "A real form can lie above another if it is made at high pressure or temperature. DFT can also misrank two forms, as r²SCAN puts rutile above anatase, and hcp Co above bcc."], "caution": "Some of these results are doubtful; see the notes after them.", "structure": {"cell": {"a": 5.935}, "sites": [["Ni", "8c", 0.25, 0.25, 0.25], ["Ta", "4a", 0, 0, 0], ["Al", "4b", 0.5, 0.5, 0.5]], "relaxed_in": "r²SCAN", "starting_structure": "a calculated one from the Materials Project"}, "values": {"lines_allowed_by_symmetry": 1, "strongest_line_cm-1": 130, "strongest_line_percent_of_area": null, "strongest_line_efficiency_1e-9_per_cm_per_sr": null, "total_efficiency_1e-9_per_cm_per_sr": null, "lines": [{"frequency_cm-1": 130, "symmetry": "T2g", "kinetic_energy_and_motion": "Ni 100%"}], "optical_modes_by_where_symmetry_allows_them": {"Raman": "T2g", "infrared": "2T1u"}}, "ground_state": {"method": "r²SCAN", "program": "dft", "energy_above_hull_meV_per_atom": 13, "magnetic_order": "none"}, "notes_on_the_results": {"notes": ["In r²SCAN the crystal has no gap, so any laser would be in resonance.", "A separate calculation of its harmonic spectrum, by frozen waves, found no imaginary mode at its own wavevectors.", "The remaining notes are on the crystal's structure and ground state.", "The crystal lies 13 meV per atom above another structure of this formula, one from Alexandria in space group P6_3/mmc."]}, "run_times": {"this_property": ["r²SCAN DFPT Γ-point phonons with their ground state (4 atoms, 16×16×16 k-mesh): 1.8 min on 16 vCPUs (AMD EPYC)."]}}